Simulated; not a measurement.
{"formula": "Li2CaUSe4", "space_group": "P2/m", "property": "magnetic ordering temperature, exchange couplings and magnons", "method": {"name": "r²SCAN fit to collinear orders' energies, with a classical Monte Carlo", "program": "The DFT code and UppASD 6.0.2", "known_error": "Our tests had too few crystals with such spins to give its error."}, "notes": ["The couplings are from the energies of collinear orders, with the relaxed crystal held. 20 runs were made, in cells of up to 32 atoms. The k-meshes have 24 to 60 points.", "The Curie–Weiss temperature is much rougher than an ordering temperature, and can have the wrong sign where couplings compete.", "With the same couplings, quantum spins S would have mean-field and Curie–Weiss temperatures (S + 1)/S times as large as these classical ones.", "The remaining notes are on the crystal's structure and ground state.", "A partly filled 5f shell has several states in r²SCAN, and a calculation can end in one that is up to 0.1 eV per atom above the lowest, with another gap and another ranking of the magnetic orders.", "The ground state's moments on uranium are the spins alone, without the orbital moments that spin–orbit coupling brings. The real moments on uranium, and their order, may be quite different, or they may vanish.", "r²SCAN puts the filled 5f levels of uranium too high and the empty ones too low, so the real gap may be much wider than r²SCAN's.", "r²SCAN can choose the wrong magnetic order, or give one to a crystal that really has none."], "caution": "Some of these results are doubtful; see the notes after them.", "values": {"neel_temperature_K": null}, "structure": {"cell": {"a": 6.86, "b": 4.152, "c": 7.112, "beta": 109.73}, "sites": [["Li", "1a", 0, 0, 0], ["Li", "1f", 0, 0.5, 0.5], ["Ca", "1e", 0.5, 0.5, 0], ["U", "1g", 0.5, 0, 0.5], ["Se", "2m", 0.2495, 0, 0.7374], ["Se", "2n", 0.2448, 0.5, 0.256]], "relaxed_in": "r²SCAN", "starting_structure": "a calculated one from the Alexandria database"}, "ground_state": {"method": "r²SCAN", "program": "dft", "energy_above_hull_meV_per_atom": 17, "magnetic_order": "antiferromagnetic"}, "notes_on_the_results": {"notes": ["Because of the f moments of U, none of the figures below is given as a value.", "They are fitted to E = −Σ J e·e over pairs of unit vectors, so a positive J favours parallel spins. There are 7 couplings, out to 8.3 Å, which take in those of longer bonds. The fit misses the energies by 0.02 meV per spin, where those energies span 16 meV per spin. The spins are U 2.0 μB, by the orders' net moments. Spin–orbit coupling is left out, and the functional describes the f moments of U badly, so what follows may be far from the truth.", "The chief couplings in meV, each with the first atom's number of such neighbours and how their spins lie: U–U +6.97 (2 at 4.15 Å, parallel), +0.19 (2 at 6.86 Å, opposed), +0.07 (2 at 7.11 Å, parallel), −0.38 (4 at 8.02 Å, opposed), −0.04 (2 at 8.04 Å, opposed), +0.15 (4 at 8.24 Å, parallel), +0.10 (2 at 8.30 Å, parallel).", "All of one atom's couplings add up to: U +16.1 meV. In such a sum each counts as positive where it favours this order. In the model, parallel spins lie 1.2 meV per spin above this order, with the structure held.", "In the model this order is stable against every small turn, so no spiral, canting or other order lies lower.", "In a classical Monte Carlo (UppASD) it orders at 27 K, against 62 K in mean field. The Curie–Weiss temperature is +53 K for these classical spins.", "Magnons, by UppASD's linear spin-wave theory without anisotropy: their band is 30 meV wide, and long waves travel at 2.9 km/s in the fastest direction and 0.96 in the slowest."]}, "run_times": {"this_property": ["r²SCAN single point, 20 runs (spin-polarised): from 8 s (16 atoms, 48 k-points) to 54 s (32 atoms, 24 k-points) on 16 vCPUs, summing to 8.5 min.", "UppASD, classical Heisenberg Monte Carlo temperature scan with the model's ground state and spin waves (2 spins and 18 couplings per cell, supercells of some thousands of spins): 15 s on 16 vCPUs (Intel Xeon).", "Together these used 2.3 vCPU-hours."]}}